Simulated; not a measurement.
{"formula": "Np3Rh4P4", "space_group": "Immm", "property": "Mössbauer parameters", "of": {"nucleus": "237Np"}, "method": {"name": "r²SCAN", "program": "dft", "known_error": "In our tests its isomer shifts missed 6 measured ones by 6 mm/s on average, of a range of 92."}, "notes": ["The parameters are for atoms at rest. They are calculated with harder PAW data than usual. Velocities are for the γ ray of 59.54 keV. The coupling is eQVzz, for the ground level's tabulated quadrupole moment Q of +3886 mb (Stone, IAEA, INDC(NDS)-0833, 2021). A site's number counts its element's sites in the structure's order.", "The isomer shift is against NpAl₂, from the density at the nucleus by a straight line that is fitted to the measured shifts of 6 sites. So few sites, of which only one is in a metal, make the known error itself unsure. The one of Np(VI) was missed by 16 mm/s when it was left out of the fit. We haven't compared this nucleus's calculated couplings with measured ones.", "Spin–orbit coupling is left out, which can move the gradients at and beside Np. In our tests it moved some heavy elements' by next to nothing, and Bi's in Bi₂Se₃ by over half.", "The gradients are those of the magnetic state, whose order, uneven filling of the orbitals or slight distortion can give a site a gradient or an asymmetry that the structure's symmetry forbids.", "The remaining notes are on the crystal's structure and ground state.", "A partly filled 5f shell has several states in r²SCAN, and a calculation can end in one that is up to 0.1 eV per atom above the lowest, with another gap and another ranking of the magnetic orders. In our tests, r²SCAN's volumes for metals with moments on uranium, plutonium or americium ran from 6% too small to 15% too large.", "The ground state's moments on neptunium are the spins alone, without the orbital moments that spin–orbit coupling brings. The real moments on neptunium, and their order, may be quite different, and in many such metals they vanish.", "DFT can miss strong correlation in the 5f bands of neptunium, so the real states at the Fermi level may be quite different.", "r²SCAN can give a metal moments that are too large, or that the real one lacks, and can choose the wrong order."], "caution": "The crystal's structure or ground state is in some doubt; see the notes after the results.", "structure": {"cell": {"a": 3.953, "b": 7.051, "c": 13.335}, "sites": [["Np", "2a", 0, 0, 0], ["Np", "4j", 0.5, 0, 0.382], ["Rh", "8l", 0, 0.3013, 0.3211], ["P", "4h", 0, 0.2225, 0.5], ["P", "4i", 0, 0, 0.2168]], "relaxed_in": "r²SCAN", "starting_structure": "a calculated one from the Open Quantum Materials Database"}, "values": {"sites": {"Np1": {"isomer_shift_mm_per_s": 9, "quadrupole_coupling_mm_per_s": null}, "Np2": {"isomer_shift_mm_per_s": 6, "quadrupole_coupling_mm_per_s": null}}, "mean_isomer_shift_mm_per_s": 7}, "ground_state": {"method": "r²SCAN", "program": "dft", "energy_above_hull_meV_per_atom": 37, "magnetic_order": "ferrimagnetic"}, "notes_on_the_results": {"notes": ["At Np1 the calculation gives a quadrupole coupling eQVzz of +22.06 mm/s, from Vzz = +11.3 at 46° to its shortest bond (to P) and η = 0.91, with Vzz in 10²¹ V/m².", "At Np2 the calculation gives a quadrupole coupling eQVzz of +28.83 mm/s, from Vzz = +14.7 along c (towards a neighbouring Np) and η = 0.17, with Vzz in 10²¹ V/m².", "No quadrupole coupling is given as a value, since the f shell may be partly filled, and this calculation can't be relied on for which of its orbitals are filled.", "No hyperfine field is given, since at Np it usually comes mostly from the 5f electrons' orbital moment, which needs spin–orbit coupling.", "The remaining notes are on the crystal's structure and ground state.", "A distortion to a lower symmetry strains the crystal by up to 1.0% and shifts atoms by up to 0.05 Å, which is averaged out in the structure that is given."]}, "run_times": {"this_property": ["r²SCAN single point with electric field gradients (22 atoms, 625 k-points, spin-polarised, 800 eV cutoff): 11 min on 32 vCPUs (Intel Xeon).", "r²SCAN single point with electric field gradients (22 atoms, 300 k-points, spin-polarised, 800 eV cutoff): 21 min on 16 vCPUs (Intel Xeon).", "Together these used 12 vCPU-hours."]}}